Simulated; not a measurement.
{"formula": "V4MoSb4", "space_group": "I4/m", "property": "magnetic ground state among collinear orders", "method": {"name": "r²SCAN", "program": "dft", "known_error": "On metals of V to Ni other than oxides and halides in our tests, it told rightly whether a magnet has a net moment or is an antiferromagnet in 82 of 96, made strong magnets' net moments 14% too large on average, and gave moments to 13 of 22 that have no magnetic order. Its competing phases and elements may have used any of our builds. Put on one zero, their energies agreed within 0.13 meV per atom in nine of ten, but about one magnetic run in fifty ended in another state."}, "notes": ["The moments are spins alone, and a site's is that within a sphere whose radius is about 0.4 of its atom's shortest bond.", "The values with spin–orbit coupling rest on a further run, with no atom moved and the spins started along c. All the others leave it out.", "Plain r²SCAN's moments in the antiferromagnetic metals that we tested were about right where the measured ones are large, but 1 to 2 μB too high where those are about 2 μB or less. Plain r²SCAN also gives moments, small or large, to many metals that have no magnetic order."], "caution": "Some of these results are doubtful; see the notes after them.", "values": {"magnetic_order": "antiferromagnetic", "kind_of_order_is_decided_in_this_method": true, "net_moment_μB_per_formula_unit": 0.0, "site_moments_μB": {"V": [1.45, -1.45], "Mo": [0.69, -0.69]}, "with_spin_orbit": {"sizes_of_spin_moments_μB": {"V": 1.42, "Mo": 0.68}}, "without_it_on_the_same_k_points": {"sizes_of_spin_moments_μB": {"V": 1.42, "Mo": 0.68}}, "list_of_orders": [{"order": "the ground state's order (spins opposed in all of the Mo–V pairs at 2.77 Å, none of the V–V pairs at 3.07 Å and all at 3.59 Å)", "energy_meV_per_magnetic_atom": -37}, {"order": "spins opposed in half of the V–V pairs at 3.07 Å and half at 3.59 Å (no moment on Mo)", "energy_meV_per_magnetic_atom": -25}, {"order": "spins opposed in half of the V–V pairs at 3.07 Å and all at 3.59 Å (no moment on Mo)", "energy_meV_per_magnetic_atom": -2.0}, {"order": "Mo opposed to V (spins opposed in all of the Mo–V pairs at 2.77 Å, none of the V–V pairs at 3.07 Å and none at 3.59 Å)", "energy_meV_per_magnetic_atom": 0}]}, "structure": {"cell": {"a": 10.113, "c": 3.444}, "sites": [["V", "8h", 0.3166, 0.3895, 0], ["Mo", "2a", 0, 0, 0], ["Sb", "8h", 0.067, 0.287, 0]], "relaxed_in": "r²SCAN", "starting_structure": "a calculated one, made by putting other elements into a structure from the Materials Project or the Crystallography Open Database and relaxing it with the learned potential PET-OMat"}, "ground_state": {"method": "r²SCAN", "program": "dft", "energy_above_hull_meV_per_atom": 60}, "notes_on_the_results": {"notes": ["By their coarse meshes of k-points, the list's energies can be several meV off.", "Spins are parallel out to 3.44 Å, and opposed in all of the V–V pairs at 3.57 Å and in none at 4.33 Å. The spins form alternating (001) layers, 1.7 Å apart.", "This is the lowest state found from 13 collinear starts. The list's distances and energies, per V, are from rougher runs with fewer k-points, on the structure relaxed from parallel spins. With the two compared states relaxed and with the full k-points, this state lies 43 meV per V below the state that parallel spins led to. Some spins of a parallel start turned over by themselves, so there is no relaxed parallel state to compare with. The list leaves out further states, from +4.5 up."]}}